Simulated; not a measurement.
{"formula": "Gd2MoO6", "space_group": "C2/c", "property": "surface energy and band edges", "of": {"face": "(1 1 0)", "termination": "O, with O at 1.21 Å, O at 1.42 Å, Mo at 1.53 Å, 2 O at 2.69 Å, Gd at 2.87 Å and O at 3.38 Å beneath it as cut"}, "method": {"name": "r²SCAN on a slab, with HSE06 for the band edges that are marked so", "program": "dft", "known_error": "Magnets with a gap are untested, and on ten faces of other crystals ionisation energies were on average 0.8 eV too low in r²SCAN and 0.4 eV off in HSE06, and up to 1.7 and 1.1 too low."}, "notes": ["The slab was started in the crystal's magnetic order, and no other was tried at the face.", "The moments are sizes, for each element's outermost atoms, however deep those lie. Each is within a sphere whose radius is about 0.4 of its atom's shortest bond, so a change in that bond at the face changes the value by that alone.", "The cut isn't flat, but goes round some atoms.", "The cut breaks 19.1 Gd–O (2.42 to 2.60 Å) bonds per nm², for the two new faces together.", "The slab's atoms weren't shaken in DFT, so any distortion that orders the orbitals at the face may have been missed. In our tests with a U on six faces whose ions have a choice of orbitals, shaking lowered two surface energies, by 12 and 23%.", "The slab is bare and stoichiometric. A learned potential (PET-OMat, with Tb for Gd) chose its cut and starting positions, from which r²SCAN relaxed it, with its middle held. A reconstruction may have been missed.", "The remaining notes are on the crystal's structure and ground state.", "The gap in r²SCAN is typically 20 to 30% too narrow, by our tests.", "r²SCAN can choose the wrong magnetic order, or give one to a crystal that really has none."], "caution": "The crystal's structure or ground state is in some doubt; see the notes after the results.", "values": {"surface_energy_J_per_m2": 0.89, "ionisation_energy_eV": 7.87, "electron_affinity_eV": 5.45, "ionisation_energy_hse06_eV": 8.61, "electron_affinity_hse06_eV": 5.15, "gap_at_face_eV": 2.42, "tensile_surface_stress_averaged_over_directions_N_per_m": 0.6, "outer_atoms_move_out_from_slab_middle_A": {"O": -0.07}, "moment_within_spheres_of_topmost_atoms_μB": {"Gd": 6.78}, "their_moment_within_spheres_in_the_crystal_μB": {"Gd": 6.84}}, "structure": {"cell": {"a": 16.542, "b": 11.184, "c": 5.421, "beta": 108.26}, "sites": [["Gd", "4e", 0, 0.1096, 0.25], ["Gd", "4e", 0, 0.6349, 0.25], ["Gd", "8f", 0.1689, 0.1166, 0.881], ["Mo", "8f", 0.1544, 0.3588, 0.4396], ["O", "8f", 0.073, 0.2367, 0.5862], ["O", "8f", 0.0808, 0.4668, 0.4848], ["O", "8f", 0.092, 0.0175, 0.0796], ["O", "8f", 0.1063, 0.2795, 0.1385], ["O", "8f", 0.2276, 0.2971, 0.736], ["O", "8f", 0.2337, 0.4469, 0.3619]], "relaxed_in": "r²SCAN", "starting_structure": "a calculated one from the Materials Project", "slab": {"atoms": 108, "thickness_A": 27.3, "surface_cell": {"a": 5.42, "b": 9.98, "gamma": 75.0}}}, "ground_state": {"method": "r²SCAN", "program": "dft", "energy_above_hull_meV_per_atom": 0, "magnetic_order": "antiferromagnetic", "kind_of_order_is_decided_in_this_method": false}, "notes_on_the_results": {"notes": ["The remaining notes are on the crystal's structure and ground state.", "The magnetic order is undecided, since the lowest states are too close to rank with confidence."]}, "run_times": {"this_property": ["The learned potential PET-OMat, first guess at the structure, which DFT may not use (36 atoms): 10 s on 4 vCPUs (Intel Xeon).", "The learned potential PET-OMat, screening and relaxations of candidate slabs, 4 runs: from 2.1 min (at most 96 atoms, 1 face) to 20 min (at most 200 atoms, 12 faces) on 16 vCPUs (AMD EPYC), summing to 30 min.", "r²SCAN relaxation in a fixed cell, 6 runs (6 k-points, spin-polarised, cell with vacuum): from 79 s (72 atoms, 6 steps) to 5.3 min (108 atoms, 8 steps) on 16 vCPUs, summing to 21 min.", "r²SCAN single point, 9 runs (spin-polarised): from 36 s (72 atoms, 3 k-points, cell with vacuum) to 4.6 min (108 atoms, 12 k-points, cell with vacuum) on 16 vCPUs (AMD EPYC), summing to 17 min.", "r²SCAN single point, 3 runs (spin-polarised): from 2.3 min (36 atoms, 36 k-points) to 5.6 min (36 atoms, 32 k-points) on 4 vCPUs, summing to 12 min.", "r²SCAN single point with band energies, 4 runs (spin-polarised): from 21 s (36 atoms, 18 k-points, bands at 1 k-point) to 6.6 min (108 atoms, 12 k-points, bands at 22 k-points, cell with vacuum) on 16 vCPUs (AMD EPYC), summing to 16 min.", "HSE06 single point with band energies (36 atoms, 18 k-points, bands at 5 k-points, spin-polarised): 2.1 min on 32 vCPUs (AMD EPYC).", "HSE06 single point, 3 runs (72 atoms, spin-polarised, cell with vacuum): from 36 min (3 k-points) to 80 min (6 k-points) on 32 vCPUs, summing to 3.2 h.", "Together these used 125 vCPU-hours.", "These runs were for 3 cuts of its faces together."]}}